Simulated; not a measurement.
{"formula": "C14H6N2O4", "space_group": "P-1", "property": "electric field gradients and quadrupole couplings", "method": {"name": "r²SCAN+rVV10", "program": "dft", "known_error": "In our tests on 74 crystals, 83 quadrupole couplings of various elements lay typically 10% from the measured ones, and within 25% four times in five, though small ones can be far off."}, "notes": ["The gradients are for atoms at rest. Vzz is the tensor's principal value of largest size. A coupling is the size of eQVzz/h, for the isotope's tabulated quadrupole moment Q (Stone, IAEA, INDC(NDS)-0833, 2021). A site's number counts its element's sites in the structure's order.", "Our tests had no ²H, and no ¹⁴N in a molecule. Where water or a CH₃, NH₃ or NH₄ group turns, a measured coupling is an average, and can be far smaller."], "caution": "The crystal's structure or ground state is in some doubt; see the notes after the results.", "structure": {"cell": {"a": 7.582, "b": 8.061, "c": 8.797, "alpha": 88.81, "beta": 70.11, "gamma": 80.43}, "sites": [["C", "2i", 0.0069, 0.2816, 0.1157], ["C", "2i", 0.0182, 0.7846, 0.4172], ["C", "2i", 0.0593, 0.9206, 0.4905], ["C", "2i", 0.0786, 0.9442, 0.0082], ["C", "2i", 0.1126, 0.7749, 0.9525], ["C", "2i", 0.1375, 0.1943, 0.6336], ["C", "2i", 0.1461, 0.621, 0.3916], ["C", "2i", 0.1605, 0.1707, 0.1343], ["C", "2i", 0.1958, 0.0042, 0.0817], ["C", "2i", 0.2158, 0.902, 0.5456], ["C", "2i", 0.2547, 0.037, 0.6156], ["C", "2i", 0.2781, 0.6594, 0.9658], ["C", "2i", 0.3372, 0.7358, 0.5284], ["C", "2i", 0.3541, 0.8859, 0.1055], ["H", "2i", 0.0199, 0.5884, 0.8427], ["H", "2i", 0.167, 0.3001, 0.6895], ["H", "2i", 0.2504, 0.215, 0.192], ["H", "2i", 0.3747, 0.0198, 0.658], ["H", "2i", 0.3816, 0.4941, 0.4353], ["H", "2i", 0.4963, 0.6408, 0.0574], ["O", "2i", 0.1287, 0.4999, 0.32], ["O", "2i", 0.3206, 0.5124, 0.9141], ["O", "2i", 0.4541, 0.9236, 0.1784], ["O", "2i", 0.4709, 0.7083, 0.5794], ["N", "2i", 0.2939, 0.6099, 0.4514], ["N", "2i", 0.3848, 0.724, 0.0417]], "relaxed_in": "r²SCAN+rVV10", "starting_structure": "a measured one from the Crystallography Open Database"}, "values": {"sites": {"C1": {"Vzz_1e21_V_per_m2": 3.93, "asymmetry": 0.18}, "C2": {"Vzz_1e21_V_per_m2": 2.32, "asymmetry": 0.48}, "C3": {"Vzz_1e21_V_per_m2": 2.75, "asymmetry": 0.02}, "C4": {"Vzz_1e21_V_per_m2": 2.79, "asymmetry": 0.05}, "C5": {"Vzz_1e21_V_per_m2": 2.3, "asymmetry": 0.55}, "C6": {"Vzz_1e21_V_per_m2": 3.7, "asymmetry": 0.07}, "C7": {"Vzz_1e21_V_per_m2": 3.44, "asymmetry": 0.68}, "C8": {"Vzz_1e21_V_per_m2": 3.83, "asymmetry": 0.16}, "C9": {"Vzz_1e21_V_per_m2": 2.47, "asymmetry": 0.5}, "C10": {"Vzz_1e21_V_per_m2": 2.38, "asymmetry": 0.53}, "C11": {"Vzz_1e21_V_per_m2": 3.83, "asymmetry": 0.19}, "C12": {"Vzz_1e21_V_per_m2": 3.49, "asymmetry": 0.64}, "C13": {"Vzz_1e21_V_per_m2": 3.5, "asymmetry": 0.63}, "C14": {"Vzz_1e21_V_per_m2": 3.38, "asymmetry": 0.7}, "H1": {"Vzz_1e21_V_per_m2": 2.84, "asymmetry": 0.02, "isotope": "2H", "quadrupole_coupling_size_MHz": 0.196, "highest_NQR_line_MHz": 0.148}, "H2": {"Vzz_1e21_V_per_m2": 2.82, "asymmetry": 0.03, "isotope": "2H", "quadrupole_coupling_size_MHz": 0.195, "highest_NQR_line_MHz": 0.148}, "H3": {"Vzz_1e21_V_per_m2": 2.79, "asymmetry": 0.01, "isotope": "2H", "quadrupole_coupling_size_MHz": 0.193, "highest_NQR_line_MHz": 0.145}, "H4": {"Vzz_1e21_V_per_m2": 2.73, "asymmetry": 0.03, "isotope": "2H", "quadrupole_coupling_size_MHz": 0.189, "highest_NQR_line_MHz": 0.143}, "H5": {"Vzz_1e21_V_per_m2": 2.62, "asymmetry": 0.19, "isotope": "2H", "quadrupole_coupling_size_MHz": 0.181, "highest_NQR_line_MHz": 0.145}, "H6": {"Vzz_1e21_V_per_m2": 2.6, "asymmetry": 0.19, "isotope": "2H", "quadrupole_coupling_size_MHz": 0.179, "highest_NQR_line_MHz": 0.143}, "O1": {"Vzz_1e21_V_per_m2": -15.5, "asymmetry": 0.06, "isotope": "17O", "quadrupole_coupling_size_MHz": 9.62, "highest_NQR_line_MHz": 2.88}, "O2": {"Vzz_1e21_V_per_m2": -14.6, "asymmetry": 0.21, "isotope": "17O", "quadrupole_coupling_size_MHz": 9.07, "highest_NQR_line_MHz": 2.7}, "O3": {"Vzz_1e21_V_per_m2": -15.8, "asymmetry": 0.04, "isotope": "17O", "quadrupole_coupling_size_MHz": 9.81, "highest_NQR_line_MHz": 2.94}, "O4": {"Vzz_1e21_V_per_m2": -14.8, "asymmetry": 0.18, "isotope": "17O", "quadrupole_coupling_size_MHz": 9.14, "highest_NQR_line_MHz": 2.73}, "N1": {"Vzz_1e21_V_per_m2": -5.17, "asymmetry": 0.52, "Vzz_axis": "at 90° to the line to its nearest atom, an H", "isotope": "14N", "quadrupole_coupling_size_MHz": 2.55, "highest_NQR_line_MHz": 2.24}, "N2": {"Vzz_1e21_V_per_m2": -5.16, "asymmetry": 0.53, "Vzz_axis": "at 88° to the line to its nearest atom, an H", "isotope": "14N", "quadrupole_coupling_size_MHz": 2.55, "highest_NQR_line_MHz": 2.25}}}, "ground_state": {"method": "r²SCAN+rVV10", "program": "dft", "energy_above_hull_meV_per_atom": 167, "magnetic_order": "none"}, "notes_on_the_results": {"notes": ["By Löwdin's projections, N1's p orbital along the axis of Vzz holds 1.53 electrons, and the two across it 1.26 each on average; N2's p orbital along the axis of Vzz holds 1.53 electrons, and the two across it 1.26 each on average. These counts move charge from anions to cations, so they compare only between sites with like neighbours, and to about 0.03 electron. In our tests such counts followed large changes of a gradient, but not always those of about 10%.", "The remaining notes are on the crystal's structure and ground state.", "In our tests on crystals of molecules, so narrow a gap in r²SCAN+rVV10 was typically 25 to 40% narrower than HSE06's, which may itself be too narrow."]}, "run_times": {"this_property": ["r²SCAN+rVV10 single point with electric field gradients (52 atoms, 96 k-points): 22 s on 16 vCPUs (AMD EPYC).", "r²SCAN+rVV10 single point (52 atoms, 96 k-points): 30 s on 16 vCPUs (AMD EPYC).", "Together these used 14 vCPU-minutes."]}}